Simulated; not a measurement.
{"material": "amorphous Ta₀.₇Mg₀.₃O₂.₀₅ on monolayer WSe₂", "family": "amorphous insulators on monolayer channels", "design": {"channel": "WSe2", "host": "Ta", "guest": "Mg", "share": 0.3, "nitrogen": 0}, "what": "band alignment of amorphous Ta₀.₇Mg₀.₃O₂.₀₅ and monolayer WSe₂, as the mean of 16 stacks", "method": "A stack is periodic, with one perfect trigonal prismatic sheet of 12 formula units between the two faces of a film of the insulator. The film was melted and quenched alone by the learned potential PET-MAD, with every mass set to 25 u, and four hydrogens on each face, which extra anions balance (two H₂O in an oxide). Restraints kept it within 21 Å, the anions apart, and each hydrogen on an anion near its face. That potential, with D3's dispersion, laid the sheet on the film and set the stack's height. Then r²SCAN+rVV10 relaxed its atoms for up to about eight steps at Γ, and r²SCAN at one other k-point lined up the sheet and the film's middle by the potentials at their atoms. The insulator's edges are medians over 6 cells of the glass alone, which PET-MAD quenched and r²SCAN relaxed. They are from PBE0 with 1/ε∞ of exact exchange, in one snapshot of PET-MAD's zero-point and 300 K vibrations. The sheet is cut from the 2H crystal, as r²SCAN+rVV10 relaxes that. Its edges are the free sheet's in HSE06, each moved as spin–orbit coupling moves r²SCAN's. The code is our DFT code, but for the crystal, the spin–orbit shifts and the glass's ε∞, which are VASP's. The optical permittivity is from r²SCAN in VASP.", "check_against_measurements": {"summary": "This method failed its check, against 20 barriers for holes by photoemission on MoS₂ and WS₂ of one or more layers. A change of insulator was 1.31 eV off (root mean square), where 0.5 was allowed and predicting no change gives 1.28. The values were 1.0 eV off, and the worst, one each of TiO₂ and ZnO, 2.5 eV. Three changes of channel on silica were 0.95 eV off, against 0.57. Six conduction edges by internal photoemission were from 0.4 eV too low to 1.4 eV too high. These figures are from before hydrogen was tethered to the anions in the melt. The channel's gap, which the barrier for electrons subtracts, is unchecked, as are the density, the permittivity and the bonds.", "properties": {}}, "caveats": ["The barriers rest on the dipoles of the film's faces, which the potential and the assumed amount of hydrogen set, and the standard errors leave that out. The potential feels no long-range field, and nothing keeps a film unpolarised. So a stack's barriers are for the film's middle, between faces whose own can differ by 2 eV. An insulator that is grown on a sheet may meet it quite differently, and its screening of the sheet's gap isn't included.", "A stack has a gap if r²SCAN gives it over 0.3 eV at its one k-point. The others are averaged in, and the mean is unsound if they are the majority.", "By our own rule, a cell is partly crystallised if its cations' strongest Bragg peak is over half a perfect crystal's. Glassy ones have 0.15 to 0.4 of it, and some lie between.", "The hybrid's gaps of these glasses can miss those of real films by about 2 eV either way. Silica's is 9.9 eV against a measured 8.9 (Afanas'ev and Stesmans, 2000).", "The quick quench leaves defects in some films, such as molecules of water, or silicon with under four anions."], "percent_of_stacks_with_a_gap": 100.0, "channel_gap_ev": 1.763, "values": {"electron_barrier_ev": 0.788, "hole_barrier_ev": 3.415, "insulator_gap_ev": 5.966, "density_g_cm3": 6.276, "optical_permittivity": 3.546}, "standard_errors_of_sampling": {"electron_barrier_ev": 0.121, "hole_barrier_ev": 0.099, "insulator_gap_ev": 0.093, "density_g_cm3": 0.128, "optical_permittivity": 0.061}, "standard_deviation_between_stacks_ev": 0.343, "with_the_glass_edges_from": {"r2scan": {"electron_barrier_ev": 0.093, "hole_barrier_ev": 2.311}, "hse06": {"electron_barrier_ev": 0.482, "hole_barrier_ev": 3.018}, "dielectric_dependent_pbe0_at_rest": {"electron_barrier_ev": 0.97, "hole_barrier_ev": 3.659}}, "partly_crystallised_but_counted_with_the_rest": {"stacks": "0 of 16", "cells_of_the_glass": "0 of 6"}, "estimate_for_four_sheets": {"how": "No such stack was calculated. Four free sheets' edges are placed by the potentials at their outermost sheet's atoms, in the monolayer's line-up. They are from a 6×6 k-mesh, which can widen the gap by about 0.1 eV.", "electron_barrier_ev": 0.904, "hole_barrier_ev": 3.472, "channel_gap_ev": 1.59}, "definitions": "The barrier for holes is the channel's valence edge less the insulator's, and that for electrons is the insulator's conduction edge less the channel's. By our own rule, the glass's valence edge passes over one filled level for every 20 anions, which in oxides usually puts it 0.2 to 0.7 eV under the highest, and with nitrogen can put it further. Its conduction edge passes over up to as many empty levels that are spread over fewer than ten atoms.", "run_times": ["r²SCAN and HSE06 on the channel in our DFT code, 2 runs (3 to 12 atoms): 24 to 45 s each on 16 vCPUs (AMD EPYC, Intel Xeon).", "melt, quench and vibrations of the glass with PET-MAD, 6 runs (104 atoms): 2,149 to 2,491 s each on 4 vCPUs (AMD EPYC).", "r²SCAN relaxation of the glass in our DFT code, 6 runs (104 atoms): 191 to 600 s each on 16 vCPUs (AMD EPYC, Intel Xeon).", "levels of the glass in our DFT code, once with HSE06 and twice with dielectric-dependent PBE0, 6 runs (104 atoms): 211 to 455 s each on 16 vCPUs (AMD EPYC, Intel Xeon).", "melt and quench of the film with PET-MAD, 16 runs (134 atoms): 938 to 2,247 s each on 4 vCPUs (AMD EPYC, Intel Xeon).", "relaxation of the sheet on the film with PET-MAD and D3, 16 runs (170 atoms): 313 to 1,190 s each on 4 vCPUs (AMD EPYC, Intel Xeon).", "r²SCAN+rVV10 relaxation of the stack in our DFT code, 16 runs (170 atoms): 83 to 154 s each on 16 vCPUs (AMD EPYC)."]}